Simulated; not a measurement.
{"formula": "C10H22MnN4O16P4", "space_group": "P-1", "property": "magnetocrystalline anisotropy and orbital moments", "method": {"name": "r²SCAN with spin–orbit coupling, in the projected form, by second variation", "program": "dft", "known_error": "On insulators with first-row d³ or high-spin d⁵ ions in our tests, it missed the measured anisotropy by up to 0.35 meV per magnetic atom. On eight of those in the DFT code, second variation missed by up to 0.13 meV, which was half of that crystal's measured value, and gave the wrong sign for one with a tiny anisotropy. r²SCAN has no unique form for spins that can tilt. On 60 random magnets with small cells, in the DFT code but with older PAW data and coarser k-meshes, the spin–orbit part in its multicollinear form, which we trust less, differed from the projected form's by a median of 21%, and had the other sign for 6. In the projected form, second variation came within 10% of self-consistent runs for 56 of the 58 of those that had both."}, "notes": ["These values belong to the calculated collinear order, which may well not be the real one, and another order would have others.", "The anisotropy is for 0 K, and includes the dipolar energy.", "The remaining notes are on the crystal's structure and ground state.", "In our tests on oxides of divalent Mn or Ni, the gap in r²SCAN with a U was mostly too narrow, by up to 1.8 eV.", "r²SCAN+U+rVV10 can choose the wrong magnetic order, or give one to a crystal that really has none."], "caution": "Some of these results are doubtful; see the notes after them.", "values": {"anisotropy_constant_MJ_per_m3": 0.0059, "anisotropy_energy_meV_per_magnetic_atom": 0.019, "easy_axis": "[1 0.75 0.17]", "hard_axis": "[−0.77 1 0.56]", "direction_is_clear_of_the_known_error": false, "spin_magnetisation_T": 0.11}, "structure": {"cell": {"a": 7.197, "b": 8.69, "c": 9.412, "alpha": 105.26, "beta": 108.71, "gamma": 98.05}, "sites": [["N", "2i", 0.1625, 0.9215, 0.4184], ["N", "2i", 0.2504, 0.8429, 0.624], ["H", "2i", 0.0128, 0.624, 0.5365], ["H", "2i", 0.0143, 0.6836, 0.9992], ["H", "2i", 0.095, 0.2807, 0.7324], ["H", "2i", 0.1631, 0.9936, 0.3457], ["H", "2i", 0.2465, 0.7554, 0.0408], ["H", "2i", 0.26, 0.8094, 0.834], ["H", "2i", 0.323, 0.5373, 0.3873], ["H", "2i", 0.3468, 0.5288, 0.0316], ["H", "2i", 0.3911, 0.4561, 0.6469], ["H", "2i", 0.4191, 0.0702, 0.6275], ["H", "2i", 0.4711, 0.9524, 0.8481], ["Mn", "1a", 0, 0, 0], ["C", "2i", 0.0262, 0.7761, 0.3816], ["C", "2i", 0.0804, 0.7271, 0.5117], ["C", "2i", 0.2969, 0.9606, 0.5653], ["C", "2i", 0.3668, 0.8327, 0.7776], ["C", "2i", 0.482, 0.6966, 0.7711], ["P", "2i", 0.3452, 0.2859, 0.3369], ["P", "2i", 0.3803, 0.2763, 0.016], ["O", "2i", 0.1174, 0.7845, 0.0338], ["O", "2i", 0.1895, 0.1235, 0.2482], ["O", "2i", 0.2302, 0.1119, 0.9382], ["O", "2i", 0.2302, 0.4264, 0.3219], ["O", "2i", 0.2622, 0.4157, 0.0137], ["O", "2i", 0.3366, 0.5417, 0.6991], ["O", "2i", 0.4626, 0.6991, 0.0567], ["O", "2i", 0.4693, 0.3117, 0.5084]], "relaxed_in": "r²SCAN+U+rVV10 (U = 1.7 eV on Mn)", "starting_structure": "a measured one from the Crystallography Open Database"}, "ground_state": {"method": "r²SCAN+U+rVV10", "program": "dft", "energy_above_hull_meV_per_atom": 195, "magnetic_order": "ferromagnetic", "kind_of_order_is_decided_in_this_method": false}, "notes_on_the_results": {"notes": ["Spin–orbit coupling is added to the collinear state by second variation. In r²SCAN the spin moments within atomic spheres are Mn 4.23 μB. This calculation leaves out the U, so its moments and gap differ from the ground state's. Without spin–orbit coupling, and on a rough k-mesh, the gap is about 3.0 eV.", "The easiest direction comes out as [1 0.75 0.17]. Spins along [0.64 −0.08 1] cost 0.0191 meV per magnetic atom more, and along [−0.77 1 0.56], the hardest, 0.0281. The barrier between the first two is K = 0.0059 MJ/m³. K is less than semilocal functionals usually miss by in an insulator, so which direction is easier isn't settled.", "In meV per magnetic atom, the energy along [0.64 −0.08 1] less that along [1 0.75 0.17] is made of +0.0157 from spin–orbit coupling in second variation and +0.0034 from the dipolar fields between the atoms (without a sample's shape). Half the change in each element's spin–orbit energy is N +0.0000, H +0.0000, Mn +0.0094, C +0.0000, P +0.0039, O +0.0026. That splits what two elements cause together equally between them, and would add up to the first part if second order were exact.", "Orbital moments projected on orthogonalised (Löwdin) atomic orbitals are all under 0.002 μB.", "The anisotropy field 2|K|/M would be 0.132 T and the hardness 0.77, but no field, magnetic hardness or energy product is given as a value, since K's sign isn't settled.", "The dipolar part is summed over the spin density of the run without spin–orbit coupling. It leaves out each atom's field on itself, taking an atom to be all the points that lie nearest to it. With touching spheres as the atoms, it would be +0.0009 meV per magnetic atom, in place of +0.0034.", "In its projected form, r²SCAN sees the spin density only along the direction that is being tested, so a tilt of the spins away from that direction has no exchange field.", "The finest k-mesh has 192 points, with a smearing of 0.05 eV. The directions are compared by their free energies at that smearing. The PAW data and the cutoff, of 594 eV, are the defaults of the DFT code.", "The remaining notes are on the crystal's structure and ground state.", "The magnetic order is undecided, since the lowest states are too close to rank with confidence. The spins lie 7.2 Å or more apart and hardly couple, so they would be paramagnetic at all but the lowest temperatures."]}, "run_times": {"this_property": ["r²SCAN single point (57 atoms, 24 k-points, spin-polarised): 56 s on 8 vCPUs (Intel Xeon).", "NumPy and SciPy, dipolar sum over the spin density: 1.7 min on 8 vCPUs (Intel Xeon).", "r²SCAN single point with force-theorem magnetic anisotropy, continued from the converged state, 2 runs (57 atoms, 24 k-points, spin-polarised): 2.9 min and 9.4 min (192-point k-mesh for the non-self-consistent bands) on 8 vCPUs (Intel Xeon).", "Together these used 2.0 vCPU-hours."]}}